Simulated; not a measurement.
{"formula": "Zr3NiP2", "space_group": "Pnma", "property": "electric field gradients and quadrupole couplings", "method": {"name": "r²SCAN", "program": "our DFT code", "known_error": "In our tests on 74 crystals, 83 quadrupole couplings of various elements lay typically 10% from the measured ones, and within 25% four times in five, though small ones can be far off."}, "notes": ["The gradients are for atoms at rest. Vzz is the tensor's principal value of largest size. A coupling is the size of eQVzz/h, for the isotope's tabulated quadrupole moment Q (Stone, IAEA, INDC(NDS)-0833, 2021). A site's number counts its element's sites in the structure's order.", "The gradient at Ni is less sure than the known error says. In our repeats of gradients over 0.3 × 10²¹ V/m² that passed our other checks, our DFT code's and VASP's sizes differed by over a quarter at 17 of 48 sites of Ni and 12 of 44 of Ir, against 4% of all others."], "structure": {"cell": {"a": 10.499, "b": 3.674, "c": 10.432}, "sites": [["Zr", "4c", 0.0526, 0.25, 0.1214], ["Zr", "4c", 0.2048, 0.25, 0.7955], ["Zr", "4c", 0.3795, 0.25, 0.0654], ["Ni", "4c", 0.129, 0.25, 0.3771], ["P", "4c", 0.3091, 0.25, 0.4954], ["P", "4c", 0.4705, 0.25, 0.8132]], "relaxed_in": "r²SCAN", "starting_structure": "a calculated one from the Alexandria database"}, "values": {"sites": {"Zr1": {"Vzz_1e21_V_per_m2": 1.38, "asymmetry": 0.72, "isotope": "91Zr", "quadrupole_coupling_size_MHz": 5.88, "highest_NQR_line_MHz": 1.63}, "Zr2": {"Vzz_1e21_V_per_m2": 9.78, "asymmetry": 0.04, "isotope": "91Zr", "quadrupole_coupling_size_MHz": 41.6, "highest_NQR_line_MHz": 12.5}, "Zr3": {"Vzz_1e21_V_per_m2": 2.43, "asymmetry": 0.55, "isotope": "91Zr", "quadrupole_coupling_size_MHz": 10.3, "highest_NQR_line_MHz": 2.95}, "Ni": {"Vzz_1e21_V_per_m2": -2.05, "asymmetry": 0.65, "Vzz_axis": "at 85° to its shortest bond (to P)", "isotope": "61Ni", "quadrupole_coupling_size_MHz": 8.02, "highest_NQR_line_MHz": 4.28}, "P1": {"Vzz_1e21_V_per_m2": 2.13, "asymmetry": 0.76}, "P2": {"Vzz_1e21_V_per_m2": -0.43, "asymmetry": 0.29}}}, "ground_state": {"method": "r²SCAN", "program": "our DFT code", "energy_above_hull_meV_per_atom": 18, "magnetic_order": "none"}, "notes_on_the_results": {"notes": ["By Löwdin's projections, Ni's d orbitals hold 8.85 electrons, and dxy + dx²−y² − (dxz + dyz)/2 − dz² is −0.07, with z along the axis of Vzz. These counts move charge from anions to cations, so they compare only between sites with like neighbours, and to about 0.03 electron. A positive imbalance makes Vzz more positive, but uneven p orbitals, which aren't counted, often outweigh it.", "At Zr1, Zr2, Zr3, P1 and P2, a coarser mesh of k-points may change the gradient by up to a quarter, or by 0.04 × 10²¹ V/m² where it is small."]}, "run_times": {"this_property": ["Our DFT code, r²SCAN single point with electric field gradients, 2 runs (24 atoms): 23 s (224 k-points) and 55 s (500 k-points) on 16 vCPUs (Intel Xeon).", "Our DFT code, r²SCAN single point (24 atoms, 224 k-points): 45 s on 16 vCPUs (Intel Xeon).", "Together these used 33 vCPU-minutes."]}}